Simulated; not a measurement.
{"formula": "Zn2NCl", "space_group": "Pna2_1", "property": "piezoelectric response", "method": {"name": "r²SCAN, from the Berry phases and stresses of strained cells, the Born charges and the vibrations at Γ, at 0 K", "program": "dft", "known_error": "In our tests of r²SCAN on three crystals like wurtzite, d₃₃ was 2 to 20% from the measured one, and a soft crystal's coefficients, or those whose electrons' and atoms' parts largely cancel, can be much further off."}, "notes": ["The remaining notes are on the crystal's structure and ground state.", "The gap in r²SCAN is typically 20 to 30% too narrow, by our tests."], "structure": {"cell": {"a": 6.117, "b": 7.412, "c": 5.95}, "sites": [["Zn", "4a", 0.0169, 0.0263, 0], ["Zn", "4a", 0.1096, 0.6671, 0.1895], ["N", "4a", 0.082, 0.1288, 0.7237], ["Cl", "4a", 0.0856, 0.615, 0.733]], "relaxed_in": "r²SCAN", "starting_structure": "a calculated one from the Materials Project"}, "values": {"largest_longitudinal_e_C_per_m2": null, "largest_longitudinal_d_pC_per_N": null, "largest_shear_d_pC_per_N": null, "size_of_hydrostatic_d_pC_per_N": null, "largest_longitudinal_g_mV_m_per_N": null, "largest_thickness_coupling_k2_percent": null, "largest_shear_thickness_coupling_k2_percent": null, "largest_clamped_film_e31f_C_per_m2": null, "largest_harvesting_figure_GPa": null, "e_C_per_m2": null, "d_pC_per_N": null}, "ground_state": {"method": "r²SCAN", "program": "dft", "energy_above_hull_meV_per_atom": 0, "magnetic_order": "none"}, "notes_on_the_results": {"notes": ["No reliable coefficients were found. The lowest vibration at Γ has a frequency of 8i cm⁻¹, which is within its error of zero, so the calculation can't tell whether the crystal would distort. That vibration's kinetic energy is 96% Zn."]}, "run_times": {"this_property": ["r²SCAN DFPT Γ-point phonons, permittivity and Born charges with their ground state (16 atoms, 72 k-points, further k-points of its own for the field's response): 3.7 min on 16 vCPUs (AMD EPYC)."]}}